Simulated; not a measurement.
{"formula": "Fe6V12O35", "space_group": "P1", "property": "a calculation that gave no result", "of": {"calculation": "a Mössbauer calculation", "settings": {"element": "Fe"}}, "method": {"name": "a Mössbauer calculation, for the crystal as relaxed in r²SCAN+U (U = 2.5 eV on Fe and 1 eV on V)", "program": "dft"}, "notes": ["The remaining notes are on the crystal's structure and ground state.", "In our tests on oxides, the gap in r²SCAN with a U missed measured ones by 0.5 eV on average, and was about as often too wide as too narrow.", "r²SCAN+U can choose the wrong magnetic order, or give one to a crystal that really has none."], "caution": "The crystal's structure or ground state is in some doubt; see the notes after the results.", "structure": {"cell": {"a": 6.604, "b": 9.468, "c": 10.186, "alpha": 98.64, "beta": 94.05, "gamma": 101.66}, "sites": [["Fe", "1a", 0, 0, 0], ["Fe", "1a", 0.0743, 0.6351, 0.5925], ["Fe", "1a", 0.1325, 0.6985, 0.968], ["Fe", "1a", 0.4451, 0.6831, 0.2012], ["Fe", "1a", 0.6943, 0.0444, 0.7766], ["Fe", "1a", 0.8923, 0.346, 0.3935], ["V", "1a", 0.0063, 0.4088, 0.7617], ["V", "1a", 0.07, 0.0663, 0.3634], ["V", "1a", 0.0771, 0.3727, 0.0844], ["V", "1a", 0.1761, 1.0007, 0.6894], ["V", "1a", 0.4101, 0.3948, 0.479], ["V", "1a", 0.5016, 0.0114, 0.0826], ["V", "1a", 0.5147, 0.3223, 0.8066], ["V", "1a", 0.5789, 0.7534, 0.5704], ["V", "1a", 0.5806, 0.9792, 0.4078], ["V", "1a", 0.5856, 0.3876, 0.1659], ["V", "1a", 0.6253, 0.6965, 0.883], ["V", "1a", 0.9549, 0.6908, 0.2811], ["O", "1a", 0.0215, 0.5869, 0.3933], ["O", "1a", 0.0224, 0.4795, 0.9647], ["O", "1a", 0.047, 0.0395, 0.197], ["O", "1a", 0.09, 0.6163, 0.7817], ["O", "1a", 0.0969, 0.2103, 0.0061], ["O", "1a", 0.0933, 0.0769, 0.5663], ["O", "1a", 0.1384, 0.7074, 0.1684], ["O", "1a", 0.181, 0.2813, 0.3998], ["O", "1a", 0.2261, 0.8341, 0.6223], ["O", "1a", 0.22, 0.3456, 0.7763], ["O", "1a", 0.2593, 0.9206, 0.9925], ["O", "1a", 0.3136, 0.4553, 0.1729], ["O", "1a", 0.3686, 0.0446, 0.3986], ["O", "1a", 0.3658, 0.5694, 0.5461], ["O", "1a", 0.4097, 0.112, 0.7727], ["O", "1a", 0.4334, 0.682, 0.9915], ["O", "1a", 0.4935, 0.3204, 0.6029], ["O", "1a", 0.4797, 0.1765, 0.1529], ["O", "1a", 0.5017, 0.777, 0.3916], ["O", "1a", 0.5493, 0.3542, 0.9756], ["O", "1a", 0.5606, 0.9167, 0.2049], ["O", "1a", 0.568, 0.7977, 0.7655], ["O", "1a", 0.5965, 0.3986, 0.3655], ["O", "1a", 0.6448, 0.9649, 0.5793], ["O", "1a", 0.6371, 0.5316, 0.8051], ["O", "1a", 0.7009, 0.026, 0.9784], ["O", "1a", 0.7134, 0.5993, 0.1949], ["O", "1a", 0.7953, 0.6936, 0.5771], ["O", "1a", 0.7886, 0.2737, 0.78], ["O", "1a", 0.7995, 0.1159, 0.3895], ["O", "1a", 0.8725, 0.779, 0.9697], ["O", "1a", 0.8809, 0.3508, 0.1891], ["O", "1a", 0.9452, 0.8575, 0.3616], ["O", "1a", 0.9566, 0.4213, 0.5913], ["O", "1a", 0.9861, 0.987, 0.799]], "relaxed_in": "r²SCAN+U (U = 2.5 eV on Fe and 1 eV on V)", "starting_structure": "a calculated one from the Materials Project"}, "ground_state": {"method": "r²SCAN+U", "program": "dft", "energy_above_hull_meV_per_atom": 3, "magnetic_order": "antiferromagnetic", "kind_of_order_is_decided_in_this_method": false}, "notes_on_the_results": {"notes": ["It was stopped before it finished.", "The remaining notes are on the crystal's structure and ground state.", "The magnetic order is undecided, since the lowest states are too close to rank with confidence."]}, "run_times": {"this_calculation": ["r²SCAN single point (106 atoms, 12 k-points, spin-polarised): 25 min on 16 vCPUs (Intel Xeon).", "r²SCAN single point (106 atoms, 90 k-points, spin-polarised): 3.9 h on 32 vCPUs (Intel Xeon).", "r²SCAN single point, with its SCF unconverged (106 atoms, 90 k-points, spin-polarised): 3.3 h on 32 vCPUs (Intel Xeon).", "r²SCAN single point, out of memory (106 atoms, 90 k-points, spin-polarised): 8 s on 32 vCPUs (Intel Xeon).", "r²SCAN single point with electric field gradients, unfinished (106 atoms, 100 k-points, spin-polarised): 5.0 h on 32 vCPUs (Intel Xeon).", "Together these used 399 vCPU-hours."]}}